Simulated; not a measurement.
{"formula": "Sr2BiGaSe5", "space_group": "Cmc2_1", "property": "phonon spectrum", "method": {"name": "harmonic phonons by finite displacements in r²SCAN+rVV10", "program": "The DFT code for the forces and phonopy 4.13 for the dynamical matrices, with our own scripts for the force constants, their interpolation and the sums", "known_error": "In our tests of r²SCAN on insulators without moments, the highest optical frequency at Γ, without any longitudinal shift, was typically 1.3% from the measured one (91 crystals) and the entropy at 298 K 1.2% (62), with nine in ten within about 6 and 4%, but one soft polar mode was 30% too low. Those tests had phonopy's usual interpolation, and not this one, which hasn't been tested against measurement. It's least sure for the softest sound waves, which it can make too stiff or too soft, and so for the displacements, above all in layers, chains or molecules."}, "notes": ["The force constants are from frozen waves at 6 distinct wavevectors, on a superlattice that is at least 8 Å across.", "The LO–TO splitting is from Born charges and ε∞ found by perturbation theory with r²SCAN.", "The optical frequencies at Γ are without the shift of the longitudinal modes.", "On a superlattice under 10 Å across the displacements may be off by 5% or more, since it has few of the long waves on which they rest.", "The sums over the modes are given whether or not the crystal survives to each temperature, and leave out anharmonicity and thermal expansion.", "An instability between the calculated wavevectors could be missed, as could a weak one to a uniform strain.", "The Debye temperature is that of a Debye spectrum with the same mean frequency, and can lie far from the usual one, which rests on the sound waves.", "Wavevectors q are in the reciprocal axes of the conventional cell. After ≡ comes the shortest equivalent one.", "The vibrations are calculated without spin–orbit coupling, which can shift them with such heavy atoms."], "caution": "The crystal's structure or ground state is in some doubt; see the notes after the results.", "values": {"has_imaginary_modes": false, "highest_frequency_cm-1": 284, "optical_frequencies_at_gamma_cm-1": [24, 42, 45, 45, 55, 57, 62, 64, 67, 69, 69, 70, 77, 78, 79, 82, 84, 93, 95, 99, 99, 108, 109, 113, 120, 122, 126, 126, 127, 133, 134, 137, 140, 144, 144, 148, 149, 157, 160, 166, 173, 174, 175, 184, 185, 190, 191, 228, 233, 272, 283], "highest_longitudinal_frequency_at_gamma_cm-1": 284, "frequencies_at_zone_boundary_cm-1": {"q = (0, 0, 1/2)": [21, 21, 31, 31, 40, 40, 45, 45, 56, 56, 64, 64, 71, 71, 74, 74, 82, 82, 84, 84, 92, 92, 96, 96, 113, 113, 119, 119, 122, 122, 127, 127, 134, 134, 139, 139, 145, 145, 152, 152, 163, 163, 173, 173, 177, 177, 186, 186, 190, 190, 231, 231, 282, 282], "q = (1, 0, 0) ≡ (0, 1, 0)": [24, 31, 34, 35, 37, 43, 45, 47, 56, 63, 64, 65, 70, 70, 75, 75, 76, 84, 84, 87, 90, 92, 95, 97, 112, 113, 114, 118, 118, 126, 127, 134, 135, 138, 139, 140, 144, 144, 152, 156, 161, 163, 165, 172, 183, 183, 184, 187, 190, 191, 238, 238, 272, 283], "q = (1, 0, 1/2) ≡ (0, 1, 1/2)": [25, 25, 39, 39, 40, 40, 50, 50, 58, 58, 66, 66, 70, 70, 74, 74, 81, 81, 84, 84, 88, 88, 93, 93, 116, 116, 119, 119, 122, 122, 122, 122, 134, 134, 145, 145, 147, 147, 152, 152, 163, 163, 170, 170, 182, 182, 185, 185, 190, 190, 235, 235, 279, 279], "q = (1/2, 1/2, 0)": [49, 53, 54, 55, 60, 62, 66, 68, 69, 73, 75, 80, 81, 85, 89, 89, 93, 96, 96, 98, 101, 104, 104, 108, 112, 114, 115, 118, 123, 130, 134, 135, 142, 144, 147, 148, 150, 151, 152, 154, 155, 157, 160, 164, 171, 171, 181, 182, 208, 212, 214, 214, 261, 263], "q = (1/2, 1/2, 1/2)": [50, 50, 55, 55, 62, 62, 67, 67, 69, 69, 80, 80, 82, 82, 90, 90, 94, 94, 96, 96, 100, 100, 105, 105, 114, 114, 121, 121, 126, 126, 133, 133, 145, 145, 148, 148, 150, 150, 152, 152, 155, 155, 163, 163, 171, 171, 182, 182, 210, 210, 214, 214, 262, 262]}, "dispersion_cm-1": {"(ζ, 0, 0)": {"ζ = 0": [0, 0, 0, 24, 42, 45, 45, 55, 58, 62, 64, 67, 69, 69, 71, 77, 78, 79, 84, 93, 95, 98, 99, 107, 108, 109, 114, 120, 122, 126, 126, 127, 133, 134, 137, 140, 144, 148, 149, 157, 160, 166, 167, 173, 174, 175, 184, 185, 190, 219, 228, 233, 272, 283], "ζ = 1/2*": [50, 52, 55, 55, 59, 61, 67, 68, 69, 72, 78, 79, 81, 84, 85, 91, 95, 95, 97, 97, 100, 103, 104, 109, 112, 114, 115, 117, 124, 129, 134, 135, 142, 144, 147, 148, 150, 151, 152, 154, 155, 157, 160, 164, 171, 171, 181, 182, 208, 211, 214, 214, 261, 263], "ζ = 1": [24, 31, 34, 35, 37, 43, 45, 47, 56, 63, 64, 65, 70, 70, 75, 75, 76, 84, 84, 87, 90, 92, 95, 97, 112, 113, 114, 118, 118, 126, 127, 134, 135, 138, 139, 140, 144, 144, 152, 156, 161, 163, 165, 172, 183, 183, 184, 187, 190, 191, 238, 238, 272, 283]}, "(0, ζ, 0)": {"ζ = 0": [0, 0, 0, 24, 42, 45, 46, 57, 61, 62, 64, 67, 69, 69, 70, 77, 78, 81, 83, 88, 94, 95, 99, 99, 108, 109, 113, 121, 122, 126, 126, 128, 133, 137, 140, 141, 144, 144, 149, 157, 160, 163, 169, 174, 175, 183, 185, 186, 190, 191, 233, 241, 272, 284], "ζ = 1/2*": [15, 19, 27, 31, 39, 42, 46, 52, 56, 63, 65, 67, 69, 71, 76, 77, 78, 83, 83, 86, 87, 94, 98, 100, 109, 114, 114, 117, 120, 125, 127, 133, 134, 136, 139, 141, 144, 144, 150, 157, 161, 163, 168, 172, 179, 183, 184, 187, 190, 191, 235, 240, 272, 283], "ζ = 1": [24, 31, 34, 35, 37, 43, 45, 47, 56, 63, 64, 65, 70, 70, 75, 75, 76, 84, 84, 87, 90, 92, 95, 97, 112, 113, 114, 118, 118, 126, 127, 134, 135, 138, 139, 140, 144, 144, 152, 156, 161, 163, 165, 172, 183, 183, 184, 187, 190, 191, 238, 238, 272, 283]}, "(0, 0, ζ)": {"ζ = 0": [0, 0, 0, 26, 42, 45, 45, 55, 57, 62, 65, 69, 69, 70, 71, 77, 79, 81, 83, 84, 93, 95, 99, 101, 108, 109, 113, 120, 123, 126, 127, 129, 133, 134, 140, 140, 144, 144, 148, 157, 159, 166, 173, 174, 175, 179, 184, 187, 190, 191, 228, 234, 280, 283], "ζ = 1/4*": [11, 16, 21, 27, 40, 43, 46, 52, 56, 59, 65, 67, 70, 71, 71, 78, 80, 81, 84, 84, 94, 94, 96, 99, 111, 111, 117, 121, 122, 125, 126, 129, 132, 137, 138, 140, 144, 145, 149, 155, 160, 165, 173, 174, 176, 178, 184, 187, 190, 190, 229, 233, 280, 283], "ζ = 1/2": [21, 21, 31, 31, 40, 40, 45, 45, 56, 56, 64, 64, 71, 71, 74, 74, 82, 82, 84, 84, 92, 92, 96, 96, 113, 113, 119, 119, 122, 122, 127, 127, 134, 134, 139, 139, 145, 145, 152, 152, 163, 163, 173, 173, 177, 177, 186, 186, 190, 190, 231, 231, 282, 282]}}, "density_of_states": {"bin_width_cm-1": 20, "percent_of_modes": [0, 3, 9, 14, 14, 12, 12, 14, 9, 3, 4, 2, 0, 3, 0]}, "mean_frequency_cm-1": 123, "mean_frequency_by_element_cm-1": {"Sr": 104, "Bi": 82, "Ga": 171, "Se": 130}, "debye_temperature_of_the_mean_frequency_K": 236, "widest_gap_cm-1": 20, "branch_groups": [{"branches": 52, "range_cm-1": [0, 241], "kinetic_energy_percent": {"Se": 56, "Sr": 23, "Bi": 12}}, {"branches": 2, "range_cm-1": [261, 284], "kinetic_energy_percent": {"Ga": 59, "Se": 40}}], "zero_point_energy_meV_per_atom": 22.9, "vibrational_free_energy_meV_per_atom": {"50 K": 22, "100 K": 16, "200 K": -10, "298 K": -47, "600 K": -206, "1000 K": -476}, "vibrational_entropy_J_per_K_mol_atoms": {"50 K": 6.3, "100 K": 16.9, "200 K": 31.7, "298 K": 41.2, "600 K": 58.3, "1000 K": 71.0}, "isochoric_heat_capacity_J_per_K_mol_atoms": {"50 K": 11.0, "100 K": 19.0, "200 K": 23.1, "298 K": 24.1, "600 K": 24.7, "1000 K": 24.9}, "isochoric_specific_heat_at_298_K_J_per_g_K": 0.255, "mean_on_site_force_constant_N_per_m": {"Sr": 63, "Bi": 106, "Ga": 144, "Se": 90}, "rms_displacement_along_one_axis_at_298_K_Å": {"Sr": 0.115, "Bi": 0.103, "Ga": 0.104, "Se": 0.106}, "rms_displacement_along_one_axis_at_0_K_Å": {"Sr": 0.047, "Bi": 0.036, "Ga": 0.044, "Se": 0.045}, "rms_displacement_by_axis_at_298_K_Å": {"Sr": {"a": 0.094, "b": 0.13, "c": 0.119}, "Bi": {"a": 0.092, "b": 0.107, "c": 0.109}, "Ga": {"a": 0.097, "b": 0.106, "c": 0.109}, "Se": {"a": 0.098, "b": 0.111, "c": 0.109}}}, "structure": {"cell": {"a": 4.112, "b": 18.497, "c": 12.893}, "sites": [["Sr", "4a", 0, 0.1138, 0], ["Sr", "4a", 0, 0.1237, 0.3557], ["Bi", "4a", 0, 0.2059, 0.6526], ["Ga", "4a", 0, 0.4455, 0.2597], ["Se", "4a", 0, 0.0331, 0.6555], ["Se", "4a", 0, 0.2874, 0.9982], ["Se", "4a", 0, 0.3199, 0.319], ["Se", "4a", 0, 0.3537, 0.6763], ["Se", "4a", 0, 0.4941, 0.9209]], "relaxed_in": "r²SCAN+rVV10", "starting_structure": "a calculated one from the Alexandria database"}, "ground_state": {"method": "r²SCAN+rVV10", "program": "dft", "energy_above_hull_meV_per_atom": 1, "magnetic_order": "none"}, "notes_on_the_results": {"notes": ["For the interpolation, each force constant, apart from the dipoles' part, which is summed by Ewald's method, is shared among its pair's periodic images, with weights that fall as the seventh power of their distance, and the shares are then adjusted to meet Born and Huang's conditions of rotational invariance and zero stress. That leaves the modes at the superlattice's own wavevectors as they were calculated.", "The zone's boundary is listed only where a wave doubles the cell. The softest mode there has 48% of its kinetic energy on Se, 27% on Bi and 17% on Sr, and moves the atoms mostly along b. Se moves furthest.", "The dispersion's lines are in the reciprocal axes of the conventional cell, and run from Γ up to the wave that doubles the primitive cell. A point with * is interpolated, which is least sure for the lowest branches, and can make a real mode imaginary, or an imaginary one real. At ζ = 0 the longitudinal modes have their shift for that direction. On a superlattice under 10 Å across, a low mode with * can be off by half or more, as one was in our test of HfVGe.", "The remaining notes are on the crystal's structure and ground state.", "Spin–orbit coupling narrows the gap in r²SCAN+rVV10 little, if at all. In our tests on such compounds of Pb, Bi or Po, that gap was typically 20 to 30% narrower than HSE06's, which may itself be too wide."]}, "run_times": {"this_property": ["r²SCAN+rVV10 single point, 145 runs: from 14 s (18 atoms, 64 k-points) to 3.8 min (36 atoms, 32 k-points) on 16 vCPUs, summing to 3.4 h.", "r²SCAN DFPT permittivity and Born charges with their ground state (18 atoms, 40 k-points, 360-point k-mesh for the density and further k-points of its own for the field's response): 4.9 min on 16 vCPUs (Intel Xeon).", "phonopy, phonon spectrum and thermal properties from given force constants (18 atoms): 4 s on 4 vCPUs (AMD EPYC).", "phonopy, phonon spectrum and thermal properties from given force constants (18 atoms): 28 s on 1 vCPU (Intel Xeon).", "phonopy, phonon density of states from given force constants (18 atoms): 7 s on 1 vCPU (Intel Xeon).", "phonopy, phonon dispersion from given force constants (18 atoms): 1 s on 1 vCPU (Intel Xeon).", "Together these used 55 vCPU-hours."]}}